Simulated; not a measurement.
{"material": "amorphous Zn₅₄Ge₃₀Mg₉Ga₇ oxide", "nominal_atomic_percent": {"Ga": 3.0, "Ge": 12.85, "Mg": 3.85, "O": 57.17, "Zn": 23.13}, "how_its_cells_were_made": "The learned potential PET-MAD-S 1.6 cooled 6 melts of about 99 atoms (starting temperature 3000 to 3700 K) at 67 to 82 K/ps, with its pressure corrected to DFT's, to 45% of their starting temperature, and then to 300 K in a few ps. VASP, in r²SCAN+rVV10 without spin, then relaxed each glass's atoms and volume at 0 K. Springs kept the hot anions from pairing. So fast a quench leaves more disorder than a real glass has, and the composition may really crystallise or unmix.", "cell": "Number 6 of 6. One cell's values scatter about the glass's.", "atoms_in_the_cell": {"Ga": 4, "Ge": 12, "Mg": 4, "O": 56, "Zn": 22}, "structure": {"method": "A learned potential's quench, last relaxed in r²SCAN+rVV10 by our DFT code.", "cubic_cell_side_angstrom": 10.529, "positions_angstrom": {"Ga": [[6.54, 5.1, 8.17], [3.5, 8.38, 4.39], [0.53, 2.54, 9.19], [4.63, 10.05, 7.0]], "Ge": [[3.59, 5.93, 7.34], [7.63, 8.75, 7.85], [0.89, 7.35, 6.35], [0.77, 8.81, 0.54], [8.83, 1.29, 7.46], [6.32, 1.79, 8.67], [7.73, 6.77, 0.08], [2.81, 3.11, 0.71], [0.53, 5.27, 4.09], [8.4, 1.51, 2.99], [8.46, 9.06, 2.08], [5.75, 4.54, 4.03]], "Mg": [[10.46, 4.48, 0.73], [5.86, 7.37, 2.46], [8.69, 4.07, 5.84], [0.38, 9.74, 7.95]], "O": [[6.46, 1.14, 10.34], [8.9, 10.01, 7.82], [5.31, 3.99, 2.44], [10.09, 1.76, 3.3], [1.97, 4.64, 0.83], [0.13, 1.3, 7.9], [1.67, 7.33, 0.41], [4.01, 9.56, 0.0], [2.54, 10.03, 4.24], [2.14, 7.49, 3.51], [4.64, 1.13, 8.31], [2.21, 4.82, 3.83], [2.33, 2.18, 9.69], [8.38, 0.28, 1.66], [7.09, 8.46, 0.74], [4.84, 0.9, 2.52], [6.01, 9.3, 8.27], [0.03, 4.18, 5.35], [5.32, 5.96, 7.04], [4.54, 8.46, 5.92], [7.31, 8.56, 3.36], [10.41, 6.75, 5.0], [10.13, 5.09, 2.62], [9.65, 8.35, 0.94], [8.22, 7.56, 8.96], [3.04, 4.26, 7.24], [9.11, 5.68, 10.44], [2.15, 1.99, 5.23], [0.99, 9.86, 9.72], [3.32, 6.44, 8.97], [1.47, 9.93, 1.75], [4.83, 0.49, 5.4], [4.34, 6.58, 1.35], [5.79, 3.44, 8.34], [6.34, 5.89, 9.81], [7.22, 6.1, 1.72], [9.68, 9.3, 3.46], [7.65, 8.05, 6.24], [10.34, 2.38, 0.4], [8.13, 5.06, 7.35], [2.54, 6.71, 6.14], [4.45, 3.32, 0.13], [4.65, 8.81, 3.0], [7.8, 2.79, 1.88], [2.46, 2.06, 2.05], [8.26, 2.24, 8.88], [0.41, 4.37, 9.09], [0.4, 7.03, 7.99], [4.93, 3.45, 5.14], [7.26, 1.01, 4.17], [5.42, 6.25, 4.13], [2.79, 9.98, 7.56], [6.98, 1.13, 7.12], [0.59, 9.06, 6.1], [7.48, 4.31, 4.34], [9.07, 2.13, 5.96]], "Zn": [[3.47, 1.33, 3.87], [2.73, 6.07, 2.28], [9.5, 5.72, 8.49], [0.99, 9.06, 3.55], [0.27, 2.27, 5.06], [2.1, 0.19, 5.98], [6.11, 1.92, 5.53], [8.22, 4.71, 2.54], [2.89, 0.16, 9.37], [3.82, 2.97, 8.45], [5.99, 7.22, 5.68], [3.57, 10.03, 1.87], [2.93, 3.78, 5.33], [0.7, 1.26, 1.79], [5.86, 10.17, 3.78], [5.94, 9.74, 10.28], [8.45, 1.77, 0.22], [5.69, 2.26, 1.5], [5.33, 5.05, 0.76], [8.83, 8.36, 4.82], [3.66, 7.65, 10.46], [1.53, 5.91, 9.5]]}}, "density": {"method": "The volume that VASP's r²SCAN+rVV10 gave after the learned potential's quench.", "known_error": "It was 4% from the measured density (root mean square) in 45 oxide glasses and dense films.", "g_per_cm3": 5.1}, "thermal_conductivity": {"method": "Calculated by the harmonic theory of Allen and Feldman, in r²SCAN+rVV10 without spin, by our plane-wave PAW DFT code. That relaxed the cell's atoms again at its volume, to 0.003 eV/Å, and found its force constants by perturbation theory, at 500 eV and Γ. They were interpolated to 4×4×4 wavevectors, with the long-ranged forces of the Born charges. A mode's diffusivity sums its couplings to the others by the heat flux, and we gave that sum's delta function a Gaussian's standard deviation of 1.1 meV, which is four spacings of the lower half of the modes. The modes have Bose–Einstein statistics, and the structure is frozen at every temperature. Anharmonicity, the long free paths of sound waves, any electrons' heat and a film's interfaces are left out.", "known_error": "It usually reads low, and it failed its check on films. For about 55 bulk oxide glasses at room temperature, it gave a median 0.8 of the measured value, and 0.65 to 1.1 for eight in ten. About a quarter of those were measured as diffusivities, which we multiplied by our own heat capacities. For 19 oxide and nitride films the median was 0.8 too, but that range was 0.5 to 1.6, and it predicted the changes between one laboratory's films no better than assuming none. In–Zn and In–Ga–Zn oxides read 0.45 to 0.75, and no oxide of Hf or Zr could be checked. Other temperatures are nearly unchecked, and the cold values can be much lower still, as Si₃N₄'s was at 100 K.", "at_300_k_w_per_m_k": 0.805, "along_x_y_and_z_at_300_k_w_per_m_k": [0.832, 0.765, 0.817], "by_temperature_w_per_m_k": {"100 K": 0.467, "150 K": 0.607, "200 K": 0.699, "250 K": 0.761, "300 K": 0.805, "400 K": 0.858, "500 K": 0.887, "600 K": 0.905}}, "dielectric_response": {"method": "Perturbation theory in r²SCAN+rVV10 by our DFT code, on a shifted 2×2×2 mesh, with the ions' part from the harmonic modes at Γ. One soft mode can dominate that part in a cell.", "known_error": "These weren't themselves checked against measurements. In 356 oxide cells both constants were a median 2% above those of a method in VASP, whose static constant erred by about 25% against measured oxides. That one was 1.6 to 1.8 times too high for five of nine films with much La or Zr, and only 0.4 to 0.6 of the four highest measured constants, those of Nb₂O₅, SrTa₂O₆, LaLuO₃ and a bismuth borate.", "electronic_dielectric_constant": 3.62, "static_dielectric_constant": 11.9, "mean_born_charges_e": {"Ga": 2.9, "Ge": 3.37, "Mg": 2.08, "O": -1.92, "Zn": 2.15}}, "run_times": ["r²SCAN+rVV10 relaxation, perturbation theory with a field and Allen–Feldman sums in our DFT code (98 atoms): 583 s on 16 vCPUs (AMD EPYC)."]}